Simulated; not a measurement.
{"formula": "Ra2HfSnO6", "space_group": "Fm-3m", "property": "spin–orbit splittings at the band edges", "method": {"name": "r²SCAN with spin–orbit coupling", "program": "dft", "known_error": "In our tests on 11 semiconductors with no atom heavier than tellurium, r²SCAN's split-off energies were typically 5% under the measured ones (in Carrier and Wei, arXiv:cond-mat/0403409), while its gaps are usually too narrow, and its spin splittings have had only one test against measurement (Sakano et al., arXiv:1205.3005)."}, "notes": ["The bands, and so the gap, were made self-consistent with spin–orbit coupling, with no atom moved.", "The crystal has an inversion, which with time reversal keeps every level twofold, so no band's spins are split.", "The remaining notes are on the crystal's structure and ground state.", "Nearly all the compounds of Ra from which the hull is built are copies of like elements' compounds, so a missing competing phase is likelier than usual.", "The gap in r²SCAN is typically 20 to 30% too narrow, by our tests."], "values": {"r²SCAN_gap_without_the_coupling_eV": 4.39, "r²SCAN_gap_with_the_coupling_eV": 4.39, "valence_top_at": "Γ", "conduction_bottom_at": "Γ", "valence_spin_splitting_meV": 0, "valence_spin_splitting_coefficient_α_eV_Å": 0, "conduction_spin_splitting_meV": 0, "conduction_spin_splitting_coefficient_α_eV_Å": 0}, "structure": {"cell": {"a": 8.394}, "sites": [["Ra", "8c", 0.25, 0.25, 0.25], ["Hf", "4a", 0, 0, 0], ["Sn", "4b", 0.5, 0.5, 0.5], ["O", "24e", 0.2502, 0, 0]], "relaxed_in": "r²SCAN", "starting_structure": "a guess, made by putting other elements into another crystal's structure, with its cell estimated from like compounds, by learned potentials and a fit to DFT's volumes"}, "ground_state": {"method": "r²SCAN", "program": "dft", "energy_above_hull_meV_per_atom": 0, "magnetic_order": "none"}, "notes_on_the_results": {"notes": ["Without the coupling, the valence edge at Γ is a threefold level. With it, the second pair of levels there lies under 1 meV lower than the first, and the third 18 meV lower. The closest fit to one threefold level has a split-off energy of 18 meV. That doesn't count as a value, since without the coupling another level lies only 181 meV beyond it, and may be among those pairs.", "Without the coupling, the conduction edge isn't a threefold level that lies clear of the other bands, so it gets no split-off energy."]}, "run_times": {"this_property": ["r²SCAN+SOC single point with band energies (10 atoms, 4×4×4 k-mesh, with a search for the band edges over many further k-points): 46 s on 16 vCPUs (Intel Xeon)."]}}